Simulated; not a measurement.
{"formula": "Hf2TiNiPd3As4", "space_group": "Pm", "property": "orbital make-up of the electronic states", "method": {"name": "r²SCAN, with Löwdin's projections of the states", "program": "our DFT code", "known_error": "In our tests on 61 crystals, our DFT code and VASP agreed within 0.05 eV on a centre and 1 point on a share nine times in ten, but another choice of orbitals often changes a share by 10 to 60% of itself, and typically moves a centre by 0.1 eV, or by 0.3 for an early metal's d and 0.7 for a metal's p."}, "notes": ["Our DFT code projects the states on free atoms' orbitals, made orthogonal by Löwdin's method, and our own script averages over energy, so counts and shares are approximate.", "A shell's centre is the mean energy of the middle 80% of its filled states, over all its element's atoms, and its marks are the means around their 10% and 90% points. Its count includes its share of the bonds, so a formally empty shell has one too.", "Energies are from the Fermi level, and states are counted down to −12 eV, or −17 for Hf 5d, Ti 3d, As 4s and As 4p. A shell may have gaps between its marks, so its centre is a mean and needn't be a level. Weight in a distant band can pull a mark far out, and the centre too.", "Densities of states are of both spins, and are converged to about 5%, except beside narrow peaks and in dips. Those at the Fermi level are averaged over about 0.1 eV, so beside a steep edge they take in its tail.", "The rest of the states lies in shells that aren't named, such as most elements' outer s, or in no orbital, as between the atoms. Most metals' empty p shells aren't projected on, so their neighbours' counts and shares take in part of that weight.", "These states are calculated without spin–orbit coupling, which would split Hf 5d."], "structure": {"cell": {"a": 6.47, "b": 3.849, "c": 7.542, "beta": 90.18}, "sites": [["Hf", "1a", 0, 0, 0], ["Hf", "1b", 0.4277, 0.5, 0.5038], ["Ti", "1a", 0.508, 0, 0.1267], ["Ni", "1b", 0.3329, 0.5, 0.871], ["Pd", "1a", 0.1193, 0, 0.3803], ["Pd", "1a", 0.5924, 0, 0.7562], ["Pd", "1b", 0.8206, 0.5, 0.2579], ["As", "1a", 0.1972, 0, 0.703], ["As", "1a", 0.712, 0, 0.4397], ["As", "1b", 0.2338, 0.5, 0.173], ["As", "1b", 0.7141, 0.5, 0.9386]], "relaxed_in": "r²SCAN", "starting_structure": "a calculated one from the Open Quantum Materials Database"}, "values": {"filled_shells": {"Hf 5d": {"electrons_per_atom": 3.1, "centre_eV": -3.3, "lower_mark_eV": null, "upper_mark_eV": -0.8}, "Ti 3d": {"electrons_per_atom": 2.9, "centre_eV": -2.32, "lower_mark_eV": -6.2, "upper_mark_eV": -0.7}, "Ni 3d": {"electrons_per_atom": 8.9, "centre_eV": -2.15, "lower_mark_eV": -3.9, "upper_mark_eV": -0.9}, "Pd 4d": {"electrons_per_atom": 9.2, "centre_eV": -3.85, "lower_mark_eV": -5.7, "upper_mark_eV": -1.8}, "As 4s": {"electrons_per_atom": 1.5, "centre_eV": -12.24, "lower_mark_eV": -13.1, "upper_mark_eV": -7.6}, "As 4p": {"electrons_per_atom": 3.8, "centre_eV": -4.34, "lower_mark_eV": -6.6, "upper_mark_eV": -1.3}}, "states_at_the_fermi_level_per_eV_per_atom": 0.14, "mean_states_per_eV_per_atom_in_ranges_from_the_fermi_level": {"−1.5 to 0 eV": 0.54, "−0.3 to 0 eV": 0.13, "0 to 0.3 eV": 0.39, "0 to 1.5 eV": 0.6}, "shares_at_the_fermi_level_percent": {"Ti 3d": 26, "Hf 5d": 23, "As 4p": 19, "Pd 4d": 14, "Ni 3d": 12, "As 4s": 1, "the rest": 4}, "states_at_the_fermi_level_per_eV_per_atom_of_its_element": {"Hf 5d": 0.17, "Ti 3d": 0.39, "Ni 3d": 0.18, "Pd 4d": 0.07, "As 4s": 0.005, "As 4p": 0.069}}, "ground_state": {"method": "r²SCAN", "program": "our DFT code", "energy_above_hull_meV_per_atom": 23, "magnetic_order": "none"}, "notes_on_the_results": {"notes": ["Part of Hf 5d lies far down, among the s bands, which pull its lower mark down to −8.7 eV, so that isn't given as a value.", "Within 1.5 eV of the Fermi level the density of states, per eV and atom and averaged over about 0.1 eV, is highest (0.98) at −0.85 eV. Within 1.5 eV of the Fermi level it is lowest (0.11) at −0.10 eV."]}, "run_times": {"this_property": ["Our DFT code, r²SCAN single point with density of states (11 atoms, 270 k-points, 1,530-point k-mesh for the density of states): 2.2 min on 16 vCPUs (AMD EPYC)."]}}